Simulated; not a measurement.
{"formula": "ZnCo2O4", "space_group": "Fd-3m", "property": "lattice thermal conductivity", "of": {"temperature_K": 600}, "method": {"name": "the phonons' Boltzmann equation with three-phonon, four-phonon and isotope scattering, and wave-like tunnelling between branches, on forces from r²SCAN+U", "program": "The DFT code, phono3py 4.13 and FourPhonon 1.3, with our own scripts for the force constants", "known_error": "In our test of r²SCAN near 300 K on 44 crystals that are bonded in three dimensions, it lay typically 13% above single crystals' measured values and 50% above polycrystals', and one in ten was off by a factor of 2."}, "notes": ["The conductivity is a mean over directions, for the perfect lattice as it is at 0 K, whether or not that survives to this temperature.", "The force constants were fitted to the forces in 44 randomly displaced supercells, with Born charges found by perturbation theory with r²SCAN+U.", "The strongest bonds set the cubic forces' share, which says little of a loosely held atom.", "The carriers' medians are weighted by the heat that each mode carries, and that of the free path needn't be the product of the other two. These medians follow whichever modes still carry the heat, so more scattering can raise them.", "Branches are counted from the lowest at each wavevector.", "The phonons' mesh has 729 wavevectors, and a listed mode's share of the heat is that of all its equivalent wavevectors together. The modes nearest Γ also stand for the longer waves that the mesh misses, so their shares, and those of the lowest frequencies, depend on the mesh.", "Tunnelling between branches is in the conductivity, and is left out of the shares of the heat and of the medians.", "The crystal is taken as perfectly ordered, and any mixing of its elements on one kind of site, as in a solid solution, would usually lower the conductivity, and greatly if their masses differ widely.", "Wavevectors q are in the reciprocal axes of the conventional cell.", "The remaining notes are on the crystal's structure and ground state.", "In a compound of low-spin Fe, Co or Ni without moments, the gap in r²SCAN+U can be too wide as well as too narrow."], "values": {"conductivity_W_per_m_K": 26, "isotopically_pure_conductivity_W_per_m_K": 26, "conductivity_in_100_nm_grains_W_per_m_K": 14, "frequency_below_which_heat_is_carried_in_100_nm_grains_cm-1": {"50%": 129, "90%": 338}, "percent_of_heat_by_the_lowest_three_branches_in_100_nm_grains": 62, "lattice_thermal_diffusivity_mm2_per_s": 6.5, "isochoric_heat_capacity_MJ_per_m3_K": 3.97, "heat_carriers": {"median_free_path_nm": 80, "median_speed_km_per_s": 3.8, "median_lifetime_ps": 17, "percent_of_heat_capacity_that_carries_half_the_heat": 0.93}, "frequency_below_which_heat_is_carried_cm-1": {"50%": 97, "90%": 283}, "percent_of_heat_by_frequency_cm-1": {"0 to 50": 14, "50 to 100": 40, "100 to 150": 23, "150 to 200": 3, "200 to 250": 4, "250 to 300": 8, "300 to 350": 4, "over 350": 5}, "percent_of_heat_by_branch": {"1": 24, "2": 31, "3": 22, "4": 1, "5": 0, "6": 1, "7 to 42": 21}, "modes_that_carry_the_most_heat": [{"branch": 3, "at": "q = (1/9, 1/9, 1/9)", "equivalent_wavevectors": 8, "frequency_cm-1": 62, "speed_km_per_s": 7.7, "lifetime_ps": 48, "percent_of_heat": 7.1}, {"branch": 3, "at": "q = (1/3, 1/9, 1/9)", "equivalent_wavevectors": 24, "frequency_cm-1": 112, "speed_km_per_s": 6.9, "lifetime_ps": 15, "percent_of_heat": 3.8}, {"branch": 1, "at": "q = (2/9, 0, 0)", "equivalent_wavevectors": 6, "frequency_cm-1": 40, "speed_km_per_s": 4.3, "lifetime_ps": 100, "percent_of_heat": 3.4}, {"branch": 2, "at": "q = (2/9, 0, 0)", "equivalent_wavevectors": 6, "frequency_cm-1": 40, "speed_km_per_s": 4.3, "lifetime_ps": 100, "percent_of_heat": 3.4}, {"branch": 1, "at": "q = (1/3, 1/9, 1/9)", "equivalent_wavevectors": 24, "frequency_cm-1": 60, "speed_km_per_s": 4.2, "lifetime_ps": 34, "percent_of_heat": 3.2}, {"branch": 1, "at": "q = (1/9, 1/9, 1/9)", "equivalent_wavevectors": 8, "frequency_cm-1": 29, "speed_km_per_s": 3.7, "lifetime_ps": 93, "percent_of_heat": 3.1}, {"branch": 2, "at": "q = (1/9, 1/9, 1/9)", "equivalent_wavevectors": 8, "frequency_cm-1": 29, "speed_km_per_s": 3.7, "lifetime_ps": 93, "percent_of_heat": 3.1}, {"branch": 3, "at": "q = (2/9, 2/9, 0)", "equivalent_wavevectors": 12, "frequency_cm-1": 97, "speed_km_per_s": 7.0, "lifetime_ps": 22, "percent_of_heat": 3.1}], "heat_capacity_weighted_anharmonic_linewidth_percent_of_frequency": 0.77, "cubic_forces_at_classical_thermal_displacements_percent_of_harmonic": 18, "four_phonon_percent_of_heat_carrying_phonons_scattering": 9, "tunnelling_percent_of_conductivity": 2}, "structure": {"origin_choice": 2, "cell": {"a": 8.068}, "sites": [["Zn", "8a", 0.125, 0.125, 0.125], ["Co", "16d", 0.5, 0.5, 0.5], ["O", "32e", 0.2638, 0.2638, 0.2638]], "relaxed_in": "r²SCAN+U (U = 2.3 eV on Co)", "starting_structure": "a guess, made by putting other elements into another crystal's structure, and relaxing or resizing it with learned potentials"}, "ground_state": {"method": "r²SCAN+U", "program": "dft", "energy_above_hull_meV_per_atom": 0, "magnetic_order": "none"}, "notes_on_the_results": {"notes": ["The conductivity would be 10% higher without four-phonon scattering, and 1% lower in the relaxation-time approximation.", "Our own correction for the longest sound waves, which phono3py's mesh samples poorly, gives 12% of the conductivity.", "The grains' walls are taken to scatter every phonon. The conductivity in grains includes 0.58 W/(m K) of tunnelling, which was calculated again with the walls' scattering added to the modes' widths.", "By the fitted force constants, the lowest optical mode at Γ is 185 cm⁻¹, with 95% of its kinetic energy on Zn; and the lowest mode of the waves that double the cell, at L, is 112 cm⁻¹, moving the atoms mostly across the wavevector, with 45% of its kinetic energy on Co, 30% on Zn and 25% on O. A mode can be low because its atoms are heavy, so these shares needn't show which atom is held most loosely.", "A separate calculation of its harmonic spectrum, by frozen waves, found no imaginary mode at its own wavevectors.", "The remaining notes are on the crystal's structure and ground state.", "The crystal's relaxation began in space group I4_1/amd with 14 atoms in the primitive cell, and ended within 0.03 Å of the higher symmetry of space group Fd-3m."]}, "run_times": {"this_property": ["Drawing of randomly displaced supercells: 1 s on 4 vCPUs (AMD EPYC).", "r²SCAN+U single point, 16 runs: from 16 s (42 atoms, 9 k-points) to 34 s (56 atoms, 9 k-points) on 4 vCPUs (AMD EPYC), summing to 6.3 min.", "r²SCAN+U single point, 32 runs: from 7 s (56 atoms, 12 k-points) to 20 s (70 atoms, 12 k-points) on 16 vCPUs (AMD EPYC), summing to 6.6 min.", "r²SCAN+U DFPT permittivity and Born charges with their ground state (14 atoms, 5×5×5 k-mesh, further k-points of its own for the field's response): 14 s on 16 vCPUs (AMD EPYC).", "phono3py and FourPhonon, phonon Boltzmann transport with three-phonon scattering and randomly sampled four-phonon processes, after a fit of force constants to given forces (14 atoms, 729 three-phonon q-points): 86 s on 16 vCPUs (Intel Xeon).", "Together these used 2.6 vCPU-hours."]}}